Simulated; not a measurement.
{"formula": "Sr2Zn2As3", "space_group": "C2/m", "property": "point defect", "of": {"defect": "interstitial H"}, "method": {"name": "DD-RSH-CAM supercell at one k-point, with the atoms held where r²SCAN left them after a search in PBEsol, and corrected for its size", "program": "VASP 6.6.1, with our DFT code for the band gap and the permittivities, and pydefect 0.10.1 for the correction", "known_error": "Hydrogen's levels were 0.13 eV from measured ones on average in eight semiconductors."}, "notes": ["Those differ slightly, which adds to the error of any difference between the runs, and can by itself fail a check.", "Only its likeliest places were calculated, so a lower one may have been missed. Only the nearest neighbours are listed, so longer bonds may be left out."], "caution": "Some of these results are doubtful; see the notes after them.", "structure": {"cell": {"a": 16.28, "b": 4.28, "c": 11.967, "beta": 126.31}, "sites": [["Sr", "4i", 0.1069, 0, 0.4505], ["Sr", "4i", 0.2337, 0, 0.8369], ["Zn", "4i", 0.0879, 0, 0.1493], ["Zn", "4i", 0.4618, 0, 0.187], ["As", "4i", 0.109, 0, 0.9563], ["As", "4i", 0.3498, 0, 0.7059], ["As", "4i", 0.4252, 0, 0.3751]], "relaxed_in": "r²SCAN", "starting_structure": "a measured one from the Crystallography Open Database"}, "values": {"host_band_gap_eV": 0.68, "stable_charges": [1, -1], "transition_levels": [{"charges": "+1/-1", "above_valence_band_eV": 0.29, "below_conduction_band_eV": 0.39}]}, "ground_state": {"method": "r²SCAN", "program": "our DFT code", "energy_above_hull_meV_per_atom": 0, "magnetic_order": "none"}, "notes_on_the_results": {"notes": ["Charges from +1 to −1 were calculated, in a supercell of 56 atoms whose images lie 10.4 Å apart. There, at one mean-value k-point, away from Γ, VASP relaxed eleven defect structures with PBEsol, and then, with r²SCAN, the best at each charge that the defect held. A relaxation stops, often at its first step in the second functional, once it is predicted to gain under 4 meV more in the first or 8 meV in the second, and that gain is counted. One that runs out of steps may have up to 50 meV left. The size correction (after Kumagai and Oba) uses a static permittivity of 16.5 to 18.8 by axis, from our DFT code's perturbation theory with r²SCAN. That functional gives this crystal a direct gap of only 0.40 eV, so the permittivity is a rough one, from a coarse k-mesh that avoids the points of high symmetry.", "VASP then ran DD-RSH-CAM on two of the defect's structures and on the perfect cell, with the atoms held. Those are the states that were stable in r²SCAN or might become so, and the hybrid hasn't tested any other charge. The valence-band top is the perfect cell's highest level, moved by r²SCAN's step from its k-point to the true top, and the gap of 0.7 eV is DD-RSH-CAM's by our DFT code. DD-RSH-CAM's share of exact exchange falls from 100% at short range to 9% at long range, which is the inverse of the crystal's electronic permittivity, and is half way between at 0.4 Å.", "As the Fermi level rises through the gap, the defect's charge goes from +1 to −1. (+1/−1) lies 0.29 eV above the valence-band top and 0.39 eV below the conduction-band bottom. It takes more than one electron at once (negative U), and there the charge 0 lies 0.27 eV higher by a hydrogen-like estimate.", "Counting from the valence-band top, the study from r²SCAN's energies, in HSE06's gap of 0.7 eV, has (+1/−1) at 0.22 eV. That puts (+1/−1) 0.43 eV below HSE06's conduction-band bottom.", "At a charge of +1, it has 1 As at 1.56 Å. At a charge of −1, it has 1 As at 1.66 Å.", "The remaining notes are on the crystal's structure and ground state.", "In r²SCAN, a gap as narrow as this crystal's is often half the real one, or less."]}, "run_times": {"this_property": ["Our DFT code, r²SCAN DFPT permittivity and Born charges with their ground state (14 atoms, 120 k-points, further k-points of its own for the field's response): 4.2 min on 16 vCPUs (AMD EPYC).", "Our DFT code, RPA@r²SCAN dielectric matrix at one q-point with its ground state (14 atoms, 3 k-points, 1,401 empty bands, 150 eV screening cutoff): 41 s on 16 vCPUs (AMD EPYC).", "Our DFT code, DD-RSH-CAM single point (14 atoms, 54 k-points): 4.3 min on 16 vCPUs (AMD EPYC).", "Our DFT code, DD-RSH-CAM's screened stand-in single point with band energies (14 atoms, 54 k-points, bands at 6 k-points): 5.7 min on 16 vCPUs (AMD EPYC).", "Our DFT code, r²SCAN single point (14 atoms, 36 k-points): 15 s on 4 vCPUs (AMD EPYC).", "Our DFT code, HSE06 single point with band energies (14 atoms, 54 k-points, bands at 6 k-points): 5.1 min on 16 vCPUs (AMD EPYC).", "Our DFT code, r²SCAN single point with band energies (14 atoms, 81 k-points, bands at 4 k-points): 19 s on 4 vCPUs (AMD EPYC).", "Our DFT code, r²SCAN DFPT permittivity and Born charges with their ground state (14 atoms, 30 k-points): 3.9 min on 16 vCPUs (AMD EPYC).", "Our DFT code, r²SCAN DFPT Γ-point phonons with their ground state (14 atoms, 30 k-points): 14 min on 16 vCPUs (AMD EPYC).", "pydefect, finite-size charge corrections, 13 runs: 2 to 3 s each on 4 vCPUs, summing to 27 s.", "Its runs, timed or not, include those on the perfect crystal, and the semilocal search for the defect's structures."]}}